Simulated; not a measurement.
{"series": "Sharp joins with Al3V(112)", "what_changes": "the other conductor, and with it the match of the lattices", "about": "These values are gathered from the members' own records, and the series may have further members that aren't given here. A pair of members is compared in the methods that have both. The methods disagree on it if two put it in opposite orders, each by more than any stated margin, and it's otherwise too close to tell if one is within that margin. Signs are counted likewise. A percentage is null where the mean size is within the margin. Agreement between methods doesn't show that they're right.", "quantities": [{"quantity": "the specific resistance at 300 K, in fΩ m²", "methods_and_checks": ["Landauer transmission at zero bias between perfect leads, by plane-wave DFT, with every method on one structure. The value is 1/G − (1/G₁ + 1/G₂)/2, where G₁ and G₂ are the ballistic conductances of the two leads alone. This method missed its lab check. On sharp joins of 27 pairs of elemental metals, the main method differed from the resistances measured in cold, mostly sputtered multilayers by a factor of 1.8 on average, with 16 too high, and several off by over threefold. A magnet counted by a quarter of the sum of its two spins' resistances. Without the 4 pairs that mix most in those samples the mean factor was 1.6. Where two pairs' measurements differ by over 75%, it ordered them rightly 83% of the time. Through a layer of h-BN it was many orders of magnitude under the one measurement, whose transferred sheet may not have been in clean contact. We found no usable measurement for a conducting liner, a residue or a compound's join."], "members": [{"member": "Cu(111)", "note": "19:4 cells of Cu:Al3V, with their closest rows 23° apart and strains of up to 2.0%. r²SCAN's resistance is with spin, and with moments of up to 1.1 μB at or near the join. Without spin the same structure has 11.5 fΩ m² (36% less), though that slab has about 15 Å of each crystal, k-points that span 57 Å and Fermi–Dirac occupations at 300 K. PBEsol and LDA lost those moments, which may be an artefact of r²SCAN, so the value without spin is the one to compare across methods. In r²SCAN, PBEsol and LDA: a crystal has few channels. In PBEsol and LDA: some or all of the moments that the run started with faded. The largest moment between the leads is 1.1 μB in r²SCAN, 0.0 μB in PBEsol and 0.0 μB in LDA.", "r²SCAN": 17.9, "PBEsol": 9.16, "LDA": 9.08}, {"member": "Mo(110)", "note": "11:3 cells of Mo:Al3V, with their closest rows 18° apart and strains of up to 0.7%. r²SCAN's resistance is with spin, and with moments of up to 0.4 μB at or near the join. Without spin the same structure has 12.1 fΩ m² (2% less). PBEsol and LDA lost those moments, which may be an artefact of r²SCAN, so the value without spin is the one to compare across methods. In r²SCAN, PBEsol and LDA: a crystal has few channels. In PBEsol and LDA: some or all of the moments that the run started with faded. The largest moment between the leads is 0.4 μB in r²SCAN, 0.0 μB in PBEsol and 0.0 μB in LDA. Other forms, in r²SCAN: 12.3 (0.01 J/m² higher, and with no moments).", "r²SCAN": 12.4, "PBEsol": 8.87, "LDA": 8.79}], "agreement": {"margin": 0.02, "all methods": {"on_each_member's_sign": {"agree": 2, "disagree": 0}, "on_each_pair's_order": {"agree": 1, "disagree": 0}}, "PBEsol against r²SCAN": {"on_each_member's_sign": {"agree": 2, "disagree": 0}, "on_each_pair's_order": {"agree": 1, "disagree": 0}, "mean_difference": -6.13, "mean_absolute_difference_as_percent_of_the_mean_size": 40.5, "mean_absolute_difference_in_changes_between_members_as_percent_of_their_mean_size": 94.7}, "LDA against r²SCAN": {"on_each_member's_sign": {"agree": 2, "disagree": 0}, "on_each_pair's_order": {"agree": 1, "disagree": 0}, "mean_difference": -6.21, "mean_absolute_difference_as_percent_of_the_mean_size": 41.0, "mean_absolute_difference_in_changes_between_members_as_percent_of_their_mean_size": 94.7}}}, {"quantity": "the work of adhesion (the least, where several interfaces were parted), in J/m²", "methods_and_checks": ["Plane-wave DFT, at 0 K, with the other methods as single points. Works of adhesion missed our lab check, on 12 similar pairs, nearly all with Cu. Clean cells at 0 K differed from the measurements, most of which were made hot, by 99% of their size on average (10 too high)."], "members": [{"member": "Cu(111)", "note": "19:4 cells of Cu:Al3V, with their closest rows 23° apart and strains of up to 2.0%.", "r²SCAN": 2.62, "PBEsol": 2.91, "RPBE": 2.1}, {"member": "Mo(110)", "note": "11:3 cells of Mo:Al3V, with their closest rows 18° apart and strains of up to 0.7%.", "r²SCAN": 3.68, "PBEsol": 3.97, "RPBE": 3.22}], "agreement": {"margin": 0.05, "all methods": {"on_each_member's_sign": {"agree": 2, "disagree": 0}, "on_each_pair's_order": {"agree": 1, "disagree": 0}}, "PBEsol against r²SCAN": {"on_each_member's_sign": {"agree": 2, "disagree": 0}, "on_each_pair's_order": {"agree": 1, "disagree": 0}, "mean_difference": 0.29, "mean_absolute_difference_as_percent_of_the_mean_size": 9.2, "mean_absolute_difference_in_changes_between_members_as_percent_of_their_mean_size": 0.0}, "RPBE against r²SCAN": {"on_each_member's_sign": {"agree": 2, "disagree": 0}, "on_each_pair's_order": {"agree": 1, "disagree": 0}, "mean_difference": -0.49, "mean_absolute_difference_as_percent_of_the_mean_size": 15.6, "mean_absolute_difference_in_changes_between_members_as_percent_of_their_mean_size": 5.7}}}]}